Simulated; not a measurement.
{"formula": "Y(SeO4)F", "space_group": "C2/m", "property": "effective masses", "method": {"name": "r²SCAN without spin–orbit coupling or phonons, as the bare bands' conductivity masses, averaged over each edge's carriers at 300 K", "program": "The DFT code and BoltzTraP2 26.3.1", "known_error": "We have no test on bands as narrow as its holes', whose masses depend strongly on the functional, and whose real carriers often hop as small polarons, while in our tests the electrons' masses of 12 semiconductors were 8% off HSE06's."}, "notes": ["A carrier's mass is the harmonic mean over directions.", "The distance to the next band is the least at one k-point, among the states within 0.1 eV of the edge.", "Coordinates of k are in the reciprocal axes of the conventional cell.", "The remaining notes are on the crystal's structure and ground state.", "The gap in r²SCAN is typically 20 to 30% too narrow, by our tests."], "values": {"electron_mass_mₑ": 1.1, "electron_masses_by_direction_mₑ": {"along b": 0.64, "at 5° from [101]": 1.4, "at 21° from c": 1.8}, "electron_density_of_states_mass_mₑ": 1.0, "effective_density_of_conduction_states_at_300_K_per_cm3": 2.7e+19, "conduction_bottom_at": "Γ", "distance_to_the_next_conduction_band_eV": 0.63, "hole_mass_mₑ": 9.1, "hole_masses_by_direction_mₑ": {"at 3° from the normal to the ab plane": 4.1, "at 3° from a": 16, "along b": 49}, "hole_density_of_states_mass_mₑ": 19, "effective_density_of_valence_states_at_300_K_per_cm3": 2e+21, "valence_top_at": "near k = (0.33, 0.62, −0.13)", "distance_to_the_next_valence_band_eV": 0.02}, "structure": {"cell": {"a": 9.065, "b": 7.114, "c": 6.657, "beta": 106.1}, "sites": [["Y", "4i", 0.2053, 0, 0.1199], ["Se", "4i", 0.35, 0, 0.7188], ["O", "4i", 0.2392, 0, 0.4824], ["O", "4i", 0.469, 0, 0.2686], ["O", "8j", 0.1922, 0.3228, 0.1438], ["F", "4i", 0.0226, 0, 0.8258]], "relaxed_in": "r²SCAN", "starting_structure": "a calculated one from the Alexandria database"}, "ground_state": {"method": "r²SCAN", "program": "dft", "energy_above_hull_meV_per_atom": 0, "magnetic_order": "none"}, "run_times": {"this_property": ["r²SCAN single point with band energies, 5 runs (14 atoms, 48 k-points): from 7 s (bands at 72 k-points) to 16 s (bands at 320 k-points) on 16 vCPUs (AMD EPYC), summing to 58 s.", "r²SCAN single point with band energies (14 atoms, 48 k-points, bands at 1 k-point): 7 s on 4 vCPUs (AMD EPYC).", "BoltzTraP2, band interpolation and Boltzmann transport (14 atoms, 6 bands, 579 irreducible k-points): 10 s on 4 vCPUs (AMD EPYC).", "Together these used 17 vCPU-minutes."]}}